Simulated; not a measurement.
{"formula": "Ba2SiSe4", "space_group": "P2_1/m", "property": "point defect", "of": {"defect": "Ba vacancy", "site": ["Ba", "2e", 0.2956, 0.25, 0.5813]}, "method": {"name": "HSE06 supercell at one k-point, with the atoms held where r²SCAN+rVV10 left them after a search in PBEsol, and corrected for its size", "program": "VASP 6.6.1, with our DFT code for the band gap and the permittivities, and pydefect 0.10.1 for the correction", "known_error": "This sort of defect wasn't checked systematically, but donors' levels deeper than 0.1 eV were 0.3 eV from measured ones on average, and anion vacancies' 0.5 eV; it binds localised holes less deeply than our study in r²SCAN, by up to 2 eV in the widest gaps."}, "notes": ["Charges from +2 to −2 were calculated, in a supercell of 56 atoms whose images lie 11.8 Å apart. There, at one mean-value k-point, away from Γ, VASP relaxed 33 defect structures with PBEsol, and then, with r²SCAN+rVV10, the best at each charge that the defect held. A relaxation stops, often at its first step in the second functional, once it is predicted to gain under 4 meV more in the first or 8 meV in the second, and that gain is counted. One that runs out of steps may have up to 50 meV left. The size correction (after Kumagai and Oba) uses a static permittivity of 10.3 to 18.2 by axis. Of two sites it is on the one that is lowest at a charge of −2, by 0.29 eV in PBEsol. Its other charges were started only there, and on another site its levels may differ.", "At a charge of 0 or above, the vacancy's holes can bond the anions around it in many ways. So further starting structures brought those anions together, or moved one towards the empty site. The most promising new structures, if any, were also relaxed in r²SCAN+rVV10, and count where it finds them clearly lower. A still lower one isn't ruled out.", "Only the nearest neighbours are listed, so longer bonds may be left out.", "The remaining notes are on the crystal's structure and ground state.", "The gap in r²SCAN+rVV10 is typically 20 to 30% too narrow, by our tests."], "caution": "Some of these results are doubtful; see the notes after them.", "values": {"host_band_gap_eV": 3.25, "stable_charges": null, "transition_levels": [{"charges": "+1/0", "above_valence_band_eV": null, "below_conduction_band_eV": null}, {"charges": "0/-2", "above_valence_band_eV": 0.91, "below_conduction_band_eV": 2.34}]}, "structure": {"cell": {"a": 6.878, "b": 7.03, "c": 9.194, "beta": 109.24}, "sites": [["Ba", "2e", 0.2088, 0.25, 0.0415], ["Ba", "2e", 0.2956, 0.25, 0.5813], ["Si", "2e", 0.8007, 0.25, 0.2148], ["Se", "2e", 0.589, 0.25, 0.3595], ["Se", "2e", 0.6444, 0.25, 0.9534], ["Se", "4f", 0.0112, 0.5052, 0.277]], "relaxed_in": "r²SCAN+rVV10", "starting_structure": "a calculated one from the Materials Project"}, "ground_state": {"method": "r²SCAN+rVV10", "program": "our DFT code", "energy_above_hull_meV_per_atom": 0, "magnetic_order": "none"}, "notes_on_the_results": {"notes": ["VASP then ran HSE06 on four of the defect's structures and on the perfect cell, with the atoms held. Those are the states that were stable in r²SCAN or might become so, and the hybrid hasn't tested any other charge. The valence-band top is the perfect cell's highest level, moved by r²SCAN's step from its k-point to the true top, and the gap of 3.2 eV is HSE06's by our DFT code.", "A hybrid can put a charge's structures and spins in another order than r²SCAN+rVV10 does, and tends to favour bonds between anions. So any other one that r²SCAN+rVV10 had relaxed was to be repeated too, if by r²SCAN+rVV10's differences of energy it would come within 0.2 eV of being stable in HSE06, within 0.5 eV at a charge that HSE06 hadn't yet run, or within 0.8 eV where it has more such bonds than r²SCAN+rVV10's choice. One such state at a charge of +2 was left out, since r²SCAN+rVV10 holds its carriers only loosely. It may be stable all the same. No other came so near.", "As the Fermi level rises through the gap, the defect's charge seems to go from +1 to 0, then −2. (+1/0) isn't settled, and came out 0.06 eV above the valence-band top and 3.19 eV below the conduction-band bottom. (0/−2) lies 0.91 eV above the valence-band top and 2.34 eV below the conduction-band bottom. It takes more than one electron at once (negative U), and there the charge −1 lies 0.18 eV higher.", "At a charge of −2, its 8 nearest Se (at first 3.31 to 3.61 Å away) move by up to 0.2 Å outwards, and its nearest Si (at first 3.92 Å away) moves about 0.05 Å inwards. At a charge of 0, one Se atom nearby moves 1.0 Å towards the site, and then has 1 Si at 2.34 Å and 1 Se at 2.43 Å, while 4 other Se atoms move 0.5 to 0.8 Å. At a charge of +1, with one unpaired electron and 84% of the atoms' spin on two Se, one Se atom nearby moves 3.3 Å towards the site, and then has 1 Si at 2.20 Å, while one other Se atom moves 3.1 Å towards the site, and two Se have formed a bond of 2.37 Å.", "With self-interaction taken out, the study in r²SCAN traps a hole 1.06 eV from the valence-band top, at a charge of −1. Methods can differ by half an eV or more on such a carrier, even on one structure.", "These further numbers aren't settled. In r²SCAN+rVV10, a state at a charge of +2 lies 0.41 eV below the two that cross at (+1/0). That study leaves it out, since it can't put a further, loosely held hole on the same footing as the trapped first one, and the hybrid hasn't tested that charge. That leaves the list of stable charges and the level (+1/0) unsettled.", "In the study in r²SCAN, the last hole at a charge of +1 is bound hardly more deeply, if at all, than one that traps itself in the perfect crystal, which gains 0.23 eV with its self-interaction avoided. So it may belong or pass to the host, and that charge may not be stable. HSE06 often makes so wide a gap too narrow, by a few tenths of an eV or, in the widest, by over 2 eV, so levels may lie further from one edge or both than is given, and one just inside the true gap may be missed.", "The remaining notes are on the crystal's structure and ground state.", "Learned potentials relaxed some other structures of this formula and put them higher, and DFT didn't calculate them, so one may still be lower."]}, "run_times": {"this_property": ["Our DFT code, r²SCAN single point, 2 runs (14 atoms): 5 s (24 k-points) and 21 s (96 k-points) on 4 vCPUs.", "Our DFT code, r²SCAN single point with band energies, 4 runs (14 atoms): from 14 s (24 k-points, bands at 11 k-points) to 31 s (24 k-points, bands at 75 k-points) on 4 vCPUs, summing to 90 s.", "Our DFT code, HSE06 single point with band energies (14 atoms, 24 k-points, bands at 1 k-point): 2.8 min on 16 vCPUs (AMD EPYC).", "Our DFT code, r²SCAN DFPT Γ-point phonons, permittivity and Born charges with their ground state (14 atoms, 36 k-points, 96-point k-mesh for the density and further k-points of its own for the field's response): 2.9 min on 16 vCPUs (AMD EPYC).", "pydefect, finite-size charge corrections, 33 runs: 2 to 5 s each on 4 vCPUs (AMD EPYC), summing to 82 s.", "Its runs, timed or not, include those on the perfect crystal, and the semilocal search for the defect's structures."]}}